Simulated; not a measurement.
{"formula": "ErPt3Al5", "space_group": "Pnma", "property": "plasma frequency and Fermi velocity", "method": {"name": "r²SCAN", "program": "Our DFT code and BoltzTraP2 26.3.1", "known_error": "In our tests on 28 metals, its plasma frequencies missed the measured ones by 13% in the median and were mostly too high, most of all in the magnets Fe and FeSn, at 1.7 and 2.6 times the measured."}, "notes": ["BoltzTraP2 interpolated the bands from 2925 irreducible k-points. The sums over the Fermi surface are at 300 K, without spin–orbit coupling. The plasma frequency is Drude's, unscreened. All electrons are taken to have one mean free path λ, which isn't calculated. Correlations that make electrons heavier are left out.", "The remaining notes are on the crystal's structure and ground state.", "Er is calculated as trivalent, with its 4f electrons held in the core, so their moment and levels are left out. Its PAW file is pslibrary's, regenerated with an added f projector that was set by agreement with VASP.", "The ground state's values with spin–orbit coupling are our DFT code's without it, plus the changes that VASP finds in r²SCAN, since our DFT code can't add it with our PAW files that hold 4f electrons in the core."], "structure": {"cell": {"a": 20.379, "b": 4.064, "c": 7.33}, "sites": [["Er", "4c", 0.1389, 0.25, 0.1175], ["Pt", "4c", 0.2429, 0.25, 0.6355], ["Pt", "4c", 0.4143, 0.25, 0.9182], ["Pt", "4c", 0.4257, 0.25, 0.3427], ["Al", "4c", 0.0161, 0.25, 0.3841], ["Al", "4c", 0.1195, 0.25, 0.6478], ["Al", "4c", 0.291, 0.25, 0.9452], ["Al", "4c", 0.2987, 0.25, 0.3271], ["Al", "4c", 0.4923, 0.25, 0.6309]], "relaxed_in": "r²SCAN", "starting_structure": "a measured one from the Crystallography Open Database"}, "values": {"plasma_frequency_eV": 3.98, "rms_fermi_velocity_1e5_m_per_s": 5.98, "resistivity_times_mean_free_path_1e-16_ohm_m2": 19.2, "lowest_plasma_frequency_eV": 2.76, "highest_plasma_frequency_eV": 5.52, "resistivity_times_mean_free_path_along_best_axis_1e-16_ohm_m2": 10.7, "resistivity_times_mean_free_path_along_worst_axis_1e-16_ohm_m2": 35.7}, "ground_state": {"method": "r²SCAN", "program": "our DFT code", "energy_above_hull_meV_per_atom": 0, "magnetic_order_without_4f_moments": "none"}, "notes_on_the_results": {"notes": ["The plasma frequency is 5.52 eV along b, 3.07 along c and 2.76 along a, with a root mean square of 3.98. On their own k-mesh, these sums have 0.29 states per eV and atom at the Fermi level.", "The resistivity times λ is 10.7 × 10⁻¹⁶ Ω m² along b, 29.2 along c and 35.7 along a, with a harmonic mean of 19.2."]}, "run_times": {"this_property": ["Our DFT code, r²SCAN single point with band energies, 18 runs (36 atoms, 80 k-points): from 37 s (bands at 36 k-points) to 2.1 min (bands at 320 k-points) on 16 vCPUs (AMD EPYC), summing to 27 min.", "BoltzTraP2, band interpolation and Boltzmann transport, 6 runs (36 atoms, 18 bands): from 4 s (36 irreducible k-points) to 71 s (2,925 irreducible k-points) on 4 vCPUs (AMD EPYC), summing to 1.7 min.", "Together these used 7.2 vCPU-hours."]}}